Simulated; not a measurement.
{"formula": "Zr6CuSb2", "space_group": "P-62m", "property": "orbital make-up of the electronic states", "method": {"name": "r²SCAN, with Löwdin's projections of the states", "program": "our DFT code", "known_error": "In our tests on 61 crystals, our DFT code and VASP agreed within 0.05 eV on a centre and 1 point on a share nine times in ten, but another choice of orbitals often changes a share by 10 to 60% of itself, and typically moves a centre by 0.1 eV, or by 0.3 for an early metal's d and 0.7 for a metal's p."}, "notes": ["Our DFT code projects the states on free atoms' orbitals, made orthogonal by Löwdin's method, and our own script averages over energy, so counts and shares are approximate.", "A shell's centre is the mean energy of the middle 80% of its filled states, over all its element's atoms, and its marks are the means around their 10% and 90% points. Its count includes its share of the bonds, so a formally empty shell has one too.", "Energies are from the Fermi level, and states are counted down to −12 eV, or −17 for Zr 4d, Sb 5s and Sb 5p. A shell may have gaps between its marks, so its centre is a mean and needn't be a level. Weight in a distant band can pull a mark far out, and the centre too.", "Densities of states are of both spins, and are converged to about 5%, except beside narrow peaks and in dips. Those at the Fermi level are averaged over about 0.1 eV, so beside a steep edge they take in its tail.", "The rest of the states lies in shells that aren't named, such as most elements' outer s, or in no orbital, as between the atoms. Most metals' empty p shells aren't projected on, so their neighbours' counts and shares take in part of that weight.", "These states are calculated without spin–orbit coupling, which would split Sb 5p."], "structure": {"cell": {"a": 7.728, "c": 3.768}, "sites": [["Zr", "3f", 0.4037, 0, 0], ["Zr", "3g", 0.7582, 0, 0.5], ["Cu", "1a", 0, 0, 0], ["Sb", "2d", "1/3", "2/3", 0.5]], "relaxed_in": "r²SCAN", "starting_structure": "a calculated one from the Alexandria database"}, "values": {"filled_shells": {"Zr 4d": {"electrons_per_atom": 3.2, "centre_eV": -1.55, "lower_mark_eV": -4.3, "upper_mark_eV": -0.3}, "Cu 3d": {"electrons_per_atom": 9.5, "centre_eV": -3.69, "lower_mark_eV": -4.0, "upper_mark_eV": -3.2}, "Sb 5s": {"electrons_per_atom": 1.5, "centre_eV": -10.16, "lower_mark_eV": -10.8, "upper_mark_eV": -8.1}, "Sb 5p": {"electrons_per_atom": 3.6, "centre_eV": -3.54, "lower_mark_eV": -4.9, "upper_mark_eV": -1.5}}, "states_at_the_fermi_level_per_eV_per_atom": 0.77, "mean_states_per_eV_per_atom_in_ranges_from_the_fermi_level": {"−1.5 to 0 eV": 1.06, "−0.3 to 0 eV": 0.88, "0 to 0.3 eV": 0.63, "0 to 1.5 eV": 0.71}, "shares_at_the_fermi_level_percent": {"Zr 4d": 85, "Cu 3d": 4, "Sb 5p": 2, "the rest": 9}, "states_at_the_fermi_level_per_eV_per_atom_of_its_element": {"Zr 4d": 0.98, "Cu 3d": 0.26, "Sb 5s": 0.009, "Sb 5p": 0.086}}, "ground_state": {"method": "r²SCAN", "program": "our DFT code", "energy_above_hull_meV_per_atom": 0, "magnetic_order": "none"}, "notes_on_the_results": {"notes": ["Within 1.5 eV of the Fermi level the density of states, per eV and atom and averaged over about 0.1 eV, is highest (1.49) at −0.55 eV. It stays above half of that from −1.38 to +0.03 eV. Within 1.5 eV of the Fermi level it is lowest (0.32) at +0.50 eV."]}, "run_times": {"this_property": ["Our DFT code, r²SCAN single point with density of states (9 atoms, 360 k-points, 1,700-point k-mesh for the density of states): 30 s on 16 vCPUs (AMD EPYC)."]}}